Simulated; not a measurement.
{"formula": "Ba2MgPd4Bi3", "space_group": "P-4m2", "property": "Bader charges", "method": {"name": "r²SCAN+rVV10, with Bader's analysis of the density", "program": "our DFT code", "known_error": "In our tests on over 100 crystals, our DFT code's and VASP's mean charges of an element differed by 0.01 e in the median, and by about 0.3 e at most, in perchlorates, where our DFT code's match a calculation with all the electrons."}, "notes": ["Sites are numbered by element in the order of the structure's list, and are given only where an element's atoms differ by 0.05 e or more.", "A Bader charge is not an oxidation state: in a salt it's usually smaller, and in an alloy it also counts how the atoms share the space.", "Our own script averages the atoms' charges, and gives any maximum of the density on a bond between two like atoms of a non-metal or metalloid to those atoms.", "Electrons between the atoms, as in an electride, count as an atom's unless the density has a maximum there.", "The values leave out spin–orbit coupling."], "structure": {"cell": {"a": 4.797, "c": 10.963}, "sites": [["Ba", "2g", 0, 0.5, 0.2596], ["Mg", "1a", 0, 0, 0], ["Pd", "1c", 0.5, 0.5, 0.5], ["Pd", "1d", 0, 0, 0.5], ["Pd", "2g", 0, 0.5, 0.8783], ["Bi", "1b", 0.5, 0.5, 0], ["Bi", "2g", 0, 0.5, 0.6263]], "relaxed_in": "r²SCAN+rVV10", "starting_structure": "a calculated one from the Alexandria database"}, "values": {"mean_charges_e": {"Ba": 1.26, "Mg": 1.44, "Pd": -0.88, "Bi": -0.15}, "charges_of_unlike_sites_e": {"Pd1": -0.54, "Pd2": -0.55, "Pd3": -1.21, "Bi1": -0.28, "Bi2": -0.09}, "mean_basin_volumes_Å3": {"Ba": 27.0, "Mg": 8.4, "Pd": 25.9, "Bi": 28.7}}, "ground_state": {"method": "r²SCAN+rVV10", "program": "our DFT code", "energy_above_hull_meV_per_atom": 54, "magnetic_order": "none"}, "run_times": {"this_property": ["Our DFT code, r²SCAN+rVV10 single point with Bader charges (10 atoms, 384 k-points): 55 s on 4 vCPUs (AMD EPYC)."]}}